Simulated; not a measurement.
{"formula": "MnZrI6", "space_group": "P-31c", "property": "magnetic ordering temperature, exchange couplings and magnons", "method": {"name": "r²SCAN+U+rVV10 (U = 1.7 eV on Mn) fit to collinear orders' energies, with a classical Monte Carlo", "program": "The DFT code and UppASD 6.0.2", "known_error": "On oxides and fluorides with a U it was mostly too low, and came within a quarter of the measured ordering temperature for 7 of 9 in our first test but only 1 of 11 in a second, where it gave 0.1 to 2 times the measured one, and it was far too high for a ferromagnetic iodide."}, "notes": ["These values belong to the calculated collinear order, which may well not be the real one, and another order would have others.", "The couplings are from the energies of collinear orders, with the relaxed crystal held. 9 runs were made, in cells of up to 32 atoms. The k-meshes have 8 to 32 points.", "The Curie–Weiss temperature is much rougher than an ordering temperature, and can have the wrong sign where couplings compete.", "With the same couplings, quantum spins S would have mean-field and Curie–Weiss temperatures (S + 1)/S times as large as these classical ones.", "With a U the couplings and magnons may still be too strong. Classical spins order too low, which can hide that in the temperature.", "The values leave out spin–orbit coupling.", "The remaining notes are on the crystal's structure and ground state.", "In our tests on five chlorides and bromides, the gap in r²SCAN with a U was up to 1.5 eV too narrow.", "With spin–orbit coupling a gap in r²SCAN+U+rVV10 is usually too narrow, so it needn't be nearer the real one than the gap without.", "r²SCAN+U+rVV10 can choose the wrong magnetic order, or give one to a crystal that really has none."], "caution": "Some of these results are doubtful; see the notes after them.", "structure": {"cell": {"a": 7.177, "c": 13.531}, "sites": [["Mn", "2a", 0, 0, 0.25], ["Zr", "2c", "1/3", "2/3", 0.25], ["I", "12i", 0.0131, 0.3375, 0.1266]], "relaxed_in": "r²SCAN+U+rVV10 (U = 1.7 eV on Mn)", "starting_structure": "a calculated one, made by putting other elements into a structure from the Materials Project or the Crystallography Open Database and relaxing it with the learned potential PET-OMat"}, "values": {"neel_temperature_K": null}, "ground_state": {"method": "r²SCAN+U+rVV10", "program": "dft", "energy_above_hull_meV_per_atom": 0, "magnetic_order": "antiferromagnetic"}, "notes_on_the_results": {"notes": ["The fit is too poor for any of the figures below to be given as a value. Such a misfit comes from couplings of more than two spins, from orbitals that are filled differently in different orders, or from longer couplings than could be fitted.", "They are fitted to E = −Σ J e·e over pairs of unit vectors, so a positive J favours parallel spins. There are 2 couplings, out to 7.2 Å, which take in those of longer bonds. Of the couplings, 1 is too small to tell from none, and taken as none. The fit misses the energies by 0.26 meV per spin, where those energies span 0.95 meV per spin. The spins are Mn 5.0 μB, by the orders' net moments.", "The chief couplings in meV, each with the first atom's number of such neighbours: Mn–Mn −0.15 (6 at 7.18 Å).", "All of one atom's couplings add up to: Mn −0.88 meV.", "Cooled in UppASD, the model ends in a spiral or canted state, 0.66 meV per spin below this order. In that state the Mn–Mn pairs at 7.18 Å that are parallel in this order have a mean cosine of −0.50.", "In a classical Monte Carlo (UppASD) the cooled state orders at 0.54 K, against 1.7 K in mean field. That state isn't the collinear order that was calculated. In one direction its order has next to no stiffness, since its layers or chains are hardly coupled or since couplings cancel, and a lone layer or chain of such spins never quite orders. So the Monte Carlo's figure is only an estimate: the temperature at which the order spreads across the finite sample that was simulated, or across one of its layers. Whether and where the real crystal orders would depend on its anisotropy and on quantum fluctuations, which are left out. The Curie–Weiss temperature is −3.4 K for these classical spins."]}, "run_times": {"this_property": ["r²SCAN+U+rVV10 single point, 2 runs (16 atoms, 32 k-points, spin-polarised): 38 to 46 s each on 4 vCPUs (Intel Xeon).", "r²SCAN+U+rVV10 single point, 7 runs (32 atoms, spin-polarised): from 21 s (16 k-points) to 54 s (8 k-points) on 16 vCPUs (Intel Xeon), summing to 4.1 min.", "UppASD, classical Heisenberg Monte Carlo temperature scan with the model's ground state (2 spins and 6 couplings per cell, supercells of some thousands of spins): 94 s on 16 vCPUs (AMD EPYC).", "Together these used 96 vCPU-minutes."]}}